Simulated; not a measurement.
{"step": "Ti(CH3CH(CH3)O)4* → Ti(CH3CH(CH3)O)3* + CH3CH(CH3)O*", "face": "γ-TiAl(110)", "about": "Part of a network of reactions for the thermal atomic layer deposition of TiAl on itself. The slab was cut from the crystal at rev-vdW-DF2's lattice (a = 2.808, c = 4.064 Å), and is 8.4 Å thick, with its lowest 57% of atoms held and Al outermost. Its indices are those of the usual four-atom cell, whose a is √2 times that one. In rev-vdW-DF2 it had the lowest surface energy, by only 1 to 3%, of 8 endings of 5 low-index faces that aren't polar, each in its smallest cell, at chemical potentials midway between those of the film's equilibria with its two neighbouring solids. In rev-vdW-DF2's tests of this slab with Cl, CO and an adatom, a finer k-mesh than the energies' moved an energy of adsorption by up to 0.02 eV (1.3%), a wider cell (where the site was the same) by 0.02 eV (1.4%), and more held layers by 0.09 eV (6.0%), where the percentages are of those energies' mean size. The film is taken to be this form of the crystal, though it may grow in another, or be amorphous. The clean slab has no moment in rev-vdW-DF2, but r²SCAN+rVV10 has a magnetic state that is 5 meV an atom lower, which isn't used.", "method": "Plane-wave PAW DFT in our DFT code. rev-vdW-DF2 made the structures and vibrations, from starts that learned potentials proposed, and r²SCAN+rVV10, optB88-vdW and RPBE are single points on those structures. optB88-vdW is close kin to rev-vdW-DF2, so their agreement shows little, and RPBE has no dispersion, so it binds large fragments too weakly. A star marks what is adsorbed. Each fragment is alone in its cell on a clean face, where a film that grows is crowded and rough. Energies are electronic, with no zero-point energy unless they say so. The slab is Al64Ti48, with its lowest 64 atoms held, in a cell of 1.83 nm² by 27.5 Å, with a dipole correction. Its k-mesh is 2×2 shifted for structures and 2×2 shifted for energies, which are extrapolated from a Gaussian smearing of 0.2 eV. Each energy had a search for lower electronic states. rev-vdW-DF2's also tested for a magnet, and the other methods have spin only where it found one. Wavenumbers are with the slab held still, so by the reduced mass the stretch of a bond to one of its atoms is too low, by up to about half where that atom is much the lighter. Reactants and products are each at their lowest found, and apart, from runs that aren't among those timed here. For a metal complex that any cycle doses, a whole silane, H2, O2, O3 and N2O, that is only among the forms in which it lands from the gas. Free molecules and solids were relaxed in rev-vdW-DF2 too, in cells and meshes of their own, and each method has one cutoff for them and the slab. Atoms count as bonded within 1.22 times the sum of their covalent radii plus 0.1 Å, and hollows of different stacking aren't told apart.", "search": "The learned potential PET-MAD began 18 scans and 40 guesses with the bonds half made, and refined the lowest, which it also tried at 24 other places. Another learned potential climbed from 32 copies of the lowest tops. DFT tried 4 of the lowest paths, and a lower one may exist. Moves between sites and conformers are taken to be faster than the step. One calculator jumped between all these structures, which is the likely cause of any warning on its trajectory's energy.", "known_errors": ["Against 15 barriers of small molecules on Ru, Rh, Ir and NiAl, derived from measurements (three are those of functionals that match molecular beams, one of them RPBE), the mean absolute error was 0.41 eV (46% of the mean size) in rev-vdW-DF2, 0.50 (55%) in r²SCAN+rVV10, 0.35 (39%) in optB88-vdW and 0.16 (18%) in RPBE. On average rev-vdW-DF2 put the 7 from the gas 0.56 eV (77%) too low, the 5 splittings on the surface 0.29 eV (31%) too low and the 3 recombinations 0.28 eV (22%) too high. In rev-vdW-DF2, 29 differences between them of over 0.2 eV (0.87 on average) were 58% off, and 86% had the right sign. So rev-vdW-DF2 missed our pass mark (0.2 eV and 25%, with differences under 50% off and 85% right in sign). RPBE met it. Trends between faces are barely tested. No measured case had a halogen, a precursor or a large ligand, or was on Mo or a silicide.", "In all 26 whole reactions that were checked against tabulated enthalpies (of metal halides, carbonyls and RuO₄), all four methods put the way from the gaseous precursor to the film too far uphill, by a mean 1.6 to 1.9 eV a molecule (47% to 57% of the mean size). Their spread doesn't show this error, and how it's shared among the steps is unknown.", "A random 162 steps were searched again on PET-MAD alone, about three times as hard and from another seed. In rev-vdW-DF2 its top was over 0.1 eV lower (about 14% of a typical barrier) in 24, and that much higher in 11. Only 10 of the lower ones were converged saddles that lead to the products, and those were at most 0.5 eV lower.", "As a test of the program alone, VASP made r²SCAN+rVV10 single points on the same structures for 1099 steps of smaller fragments without spin. Its barriers differed from our DFT code's by a mean 0.004 eV (0.6% of their mean size), and by at most 0.03."], "outcome": "The top is a saddle that was converged on DFT's forces, with a negative curvature along its mode. DFT relaxations from its two sides gave the structures before and after it. Those could stop at 0.05 eV/Å, so either may be a shelf and no true minimum.", "top_above_the_reactants_eV": {"rev-vdW-DF2": 0.83, "r²SCAN+rVV10": 0.96, "optB88-vdW": 0.85, "RPBE": 0.67, "range": "0.29 eV, 35% of their mean size (0.13 eV without RPBE)"}, "top_above_the_free_molecule_eV": {"rev-vdW-DF2": -2.45, "r²SCAN+rVV10": -2.64, "optB88-vdW": -2.71, "RPBE": 0.14, "range": "2.85 eV, 144% of their mean size (0.26 eV without RPBE)", "signs": "differ, but only by RPBE's"}, "reaction_energy_eV": {"rev-vdW-DF2": 0.2, "r²SCAN+rVV10": 0.29, "optB88-vdW": 0.29, "RPBE": -0.41, "range": "0.70 eV, 235% of their mean size (0.09 eV without RPBE)", "signs": "differ, but only by RPBE's"}, "rates": {"about": "By transition-state theory, at kT/h over the highest in free energy of the top and the two sides, with no tunnelling, diffusion or count of equivalent paths. Where two fragments meet, a constant is per site, and is to be multiplied by both coverages. The adsorbate's atoms vibrate harmonically on a rigid slab, with imaginary modes and those under 50 cm⁻¹ raised to that, which understates the entropy of what is loosely bound.", "°C": [200, 300, 400], "forward": {"rev-vdW-DF2_zero_point_change_to_the_top_eV": -0.04, "rev-vdW-DF2_prefactor_over_the_top_at_300_°C_per_s": "3.2e+13", "log10_rate_constant_per_s": {"rev-vdW-DF2": [5.1, 6.6, 7.7], "r²SCAN+rVV10": [3.7, 5.4, 6.7], "optB88-vdW": [4.9, 6.4, 7.5], "RPBE": [6.7, 8.0, 8.8], "range": [3.0, 2.6, 2.1], "range_without_RPBE": [1.4, 1.2, 1.0]}}, "backward": {"rev-vdW-DF2_zero_point_change_to_the_top_eV": -0.01, "rev-vdW-DF2_prefactor_over_the_top_at_300_°C_per_s": "7.8e+10", "log10_rate_constant_per_s": {"rev-vdW-DF2": [4.3, 5.4, 6.2], "r²SCAN+rVV10": [3.8, 5.1, 5.9], "optB88-vdW": [5.1, 6.1, 6.8], "RPBE": [-0.6, 1.4, 2.8], "range": [5.7, 4.7, 4.0], "range_without_RPBE": [1.3, 1.0, 0.9]}}, "from_the_gas": {"about": "Of an ideal gas that is trapped at every collision, and then either leaves or takes this step, on 15 sites a nm².", "collisions_per_site_and_s_at_10_Pa": [4800.0, 4400.0, 4000.0], "log10_chance_per_collision": {"rev-vdW-DF2": [0.0, 0.0, 0.0], "r²SCAN+rVV10": [0.0, 0.0, 0.0], "optB88-vdW": [0.0, 0.0, 0.0], "RPBE": [-11.6, -11.2, -10.9], "range": [11.6, 11.2, 10.9], "range_without_RPBE": [0.0, 0.0, 0.0]}}}, "in_rev-vdW-DF2": {"apart": {"Ti(CH3CH(CH3)O)4*": "Ti to 4 Al and 1 Ti; O to 1 Al (×4)", "Ti(CH3CH(CH3)O)3*": "Ti to 4 Al and 1 Ti; O to 1 Al (×2)", "CH3CH(CH3)O*": "O to 2 Al"}, "along_the_path": {"before": {"eV_against_the_top_on_the_structures_mesh": -0.82, "parting_Ti1–O12_Å": 2.04, "bonded": "Ti to 4 Al and 1 Ti; O to 1 Al (×4)"}, "top": {"eV_against_the_top_on_the_structures_mesh": 0.0, "parting_Ti1–O12_Å": 3.05, "bonded": "Ti to 4 Al and 1 Ti; O to 2 Al; O to 1 Al (×3)"}, "after": {"eV_against_the_top_on_the_structures_mesh": -0.22, "parting_Ti1–O12_Å": 3.78, "bonded": "Ti to 4 Al and 1 Ti; O to 2 Al; O to 1 Al (×3)"}}, "at_the_top": {"bonds_to_the_slab_Å": {"Ti1–Ti(s)": [2.7], "Ti1–Al(s)": [2.8, 2.81, 2.89, 3.02], "O12–Al(s)": [1.85, 2.4], "O23–Al(s)": [1.93], "O34–Al(s)": [1.93], "O45–Al(s)": [1.89]}, "own_bonds_Å": {"C2–C6": 1.52, "C6–C8": 1.52, "C6–O12": 1.45, "C13–C17": 1.52, "C17–C19": 1.52, "Ti1–O23": 2.01, "C17–O23": 1.46, "C24–C28": 1.52, "C28–C30": 1.52, "Ti1–O34": 1.99, "C28–O34": 1.45, "C35–C39": 1.52, "C39–C41": 1.52, "Ti1–O45": 1.98, "C39–O45": 1.46}, "bader_charge_e": -2.13, "bader_charges_e": {"Ti1": 1.24, "C2": 0.02, "C6": 0.49, "C8": 0.01, "O12": -1.37, "C13": 0.02, "C17": 0.46, "C19": 0.01, "O23": -1.3, "C24": 0.02, "C28": 0.48, "C30": 0.01, "O34": -1.31, "C35": 0.0, "C39": 0.47, "C41": 0.03, "O45": -1.29}, "work_function_eV": {"clean": 4.27, "with_it": 3.2}, "d_band_centre_of_the_bonded_atoms_when_clean_eV": 1.13, "largest_move_of_a_slab_atom_Å": 0.17, "wavenumbers_cm-1": "153i 42 53 58 59 68 81 83 93 104 108 119 123 129 136 137 151 174 178 186 203 214 226 227 229 233 245 260 267 274 278 281 291 325 348 376 403 407 410 438 448 481 493 498 508 516 553 805 807 811 820 894 896 897 899 902 905 909 911 914 915 921 925 1082 1087 1088 1094 1117 1118 1122 1123 1146 1148 1149 1155 1292 1300 1302 1306 1314 1316 1318 1320 1343 1345 1346 1349 1359 1362 1364 1365 1417 1419 1421 1421 1423 1426 1427 1428 1433 1435 1439 1441 1444 1447 1448 1453 2849 2876 2885 2907 2922 2926 2933 2933 2933 2937 2942 2945 2989 2996 2997 3001 3003 3004 3005 3005 3008 3010 3014 3018 3018 3025 3028 3031", "structure_Å": "Ti1 0.00 0.00 1.50; C2 -1.81 4.00 3.51; H3 -1.66 4.29 4.56; H4 -2.14 4.89 2.96; H5 -2.60 3.25 3.46; C6 -0.51 3.47 2.91; H7 -0.15 2.62 3.52; C8 0.58 4.53 2.90; H9 1.50 4.14 2.44; H10 0.27 5.41 2.33; H11 0.81 4.84 3.93; O12 -0.80 2.94 1.59; C13 1.81 0.51 4.42; H14 1.34 1.48 4.65; H15 2.45 0.24 5.26; H16 1.02 -0.25 4.34; C17 2.63 0.61 3.14; H18 3.15 -0.35 2.95; C19 3.65 1.73 3.23; H20 4.26 1.79 2.32; H21 4.33 1.55 4.08; H22 3.15 2.70 3.38; O23 1.76 0.84 1.99; C24 -2.13 0.43 4.29; H25 -2.83 0.86 5.02; H26 -1.31 1.15 4.14; H27 -1.71 -0.49 4.74; C28 -2.86 0.12 3.00; H29 -3.34 1.04 2.62; C30 -3.91 -0.96 3.20; H31 -4.43 -1.20 2.26; H32 -4.66 -0.61 3.92; H33 -3.45 -1.88 3.58; O34 -1.91 -0.28 1.97; C35 -0.91 -3.66 3.06; H36 -1.14 -4.07 4.06; H37 -0.56 -4.48 2.42; H38 -1.84 -3.27 2.62; C39 0.15 -2.58 3.18; H40 -0.21 -1.81 3.89; C41 1.48 -3.13 3.67; H42 1.83 -3.92 2.98; H43 1.37 -3.57 4.67; H44 2.25 -2.35 3.71; O45 0.36 -1.91 1.91; Ti(s) 0.03 0.07 -1.20; Al(s) -2.34 -0.71 0.14; Al(s) 0.16 2.64 0.04; Al(s) 0.03 -2.45 0.13; Al(s) 2.37 0.98 0.17; Al(s) -2.15 4.17 0.03"}}, "notes": ["Whatever has over nine atoms other than H is in a wider cell than the rest. Each energy is taken against its own cell's clean slab."], "run_times": ["a search for a fragment's poses with the learned potential PET-MAD (157 atoms): 3,664 s on 16 vCPUs (AMD EPYC).", "a search for a step's saddles with the learned potential PET-MAD (157 atoms): 1,653 s on 16 vCPUs (Intel Xeon).", "rev-vdW-DF2 search for a saddle and its ends in our DFT code, with the learned potential PET-MAD choosing the steps, 2 runs (157 atoms): 665 to 1,434 s each on 16 vCPUs (AMD EPYC).", "rev-vdW-DF2 relaxation of a slab in our DFT code (112 atoms): 58 s on 16 vCPUs (AMD EPYC).", "rev-vdW-DF2 single point on a slab in our DFT code, with a search for lower electronic states, 3 runs (112 to 157 atoms): 32 to 668 s each on 16 vCPUs (AMD EPYC).", "r²SCAN+rVV10 single point on a slab in our DFT code, with a search for lower electronic states, 2 runs (112 to 157 atoms): 96 to 172 s each on 16 vCPUs (AMD EPYC).", "optB88-vdW single point on a slab in our DFT code, with a search for lower electronic states, 2 runs (112 to 157 atoms): 53 to 88 s each on 16 vCPUs (AMD EPYC, Intel Xeon).", "RPBE single point on a slab in our DFT code, with a search for lower electronic states, 2 runs (112 to 157 atoms): 35 to 71 s each on 16 vCPUs (AMD EPYC, Intel Xeon).", "searches for saddles and their ends with a learned potential, and not DFT (157 atoms): 23 s on one shared H100.", "rev-vdW-DF2 force constants of an adsorbate by finite differences in our DFT code, 8 runs (157 atoms): 1,095 to 3,389 s each on 16 vCPUs (AMD EPYC, Intel Xeon)."]}